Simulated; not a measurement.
{"title": "On ScF₃(100) at its fivefold site, one Sc atom takes 2 py", "sort": "ligand addition", "process": "A model of a step in thermal atomic layer etching. Materials and reagents are varied systematically, so this pair needn't be a known or workable etch.", "surface": "ScF₃(100) at its fivefold site. The reacting atom is one of the top Sc atoms, chosen for its low coordination. It starts with 5 F as neighbours, of which no F is terminal.", "notation": "Each energy is that of its equation's right side less the left, so it's negative where energy is released. What isn't in square brackets is a gas. py is pyridine.", "series": [{"series": "On fluorides and fluorinated surfaces, a metal atom takes 2 py", "what_changes": "the surface", "here": "ScF₃(100) at its fivefold site"}, {"series": "On ScF₃(100) at its fivefold site, one Sc atom takes 2 of a neutral base", "what_changes": "the ligand", "here": "py"}, {"series": "On ScF₃(100) at its fivefold site, one Sc atom takes one py after another", "what_changes": "their number", "here": 2}], "method": {"slab": "The slab was cut from the crystal, at r²SCAN+rVV10's lattice, as a stoichiometric and nonpolar one whose ending the learned potential PET-MAD chose. Both its sides were relaxed in r²SCAN+rVV10 before its lowest atoms were held. For this record DFT relaxed all but the 35 held atoms of the slab's 120 (Sc₃₀F₉₀), in a periodic cell of 12.72 by 12.72 Å at 90° (1.62 nm²) that is 32.5 Å high.", "dft": "Plane-wave PAW DFT in our DFT code, with a cutoff of 570 eV (around which the plane waves fade out), the Γ point alone, Gaussian smearing of 0.02 eV and a dipole correction. Each gas is one molecule in a box, at the same cutoff. Structures were converged on r²SCAN+rVV10's own forces, to 0.03 eV/Å unless a doubt says otherwise, by our optimiser, in which a learned potential only chooses the next point. Each energy is then a single point with a search for lower electronic states, magnetic ones included. The values in HSE06-D3(BJ), rev-vdW-DF2, RPBE and ωB97M-V are such single points on r²SCAN+rVV10's structures, and not those methods' own minima or saddles. RPBE has no dispersion term, so can put a state that dispersion binds, as it does a large adsorbed molecule, far too high.", "search": "Each changed surface was searched with the potential PET-MAD-S 1.6, learned from r²SCAN without spin, with D3(BJ) added, in 144 to 528 relaxations from random starts, short hot dynamics, ligands placed anew and hops of anions. Only forms in which every ligand is whole and bonded to the reacting atom, and no other metal atom has moved by over 1.6 Å, were counted. Those counts include a deeper search, from new starts and with more moves of anions, for the surface with 2 py on its Sc atom and the surface without its Sc atom and 3 F. The vacancy was also searched without the limit on moves. More starts were then made from these states' forms and their relatives' (with other ligands, or more or fewer, on this slab or a like one), and most were first relaxed and ranked with a second learned potential. Such a start led DFT to the given form of [the surface without its Sc atom and 3 F] and [the surface without its Sc atom and 3 F, with its other metal atoms free to change sites]. This record's counts and times leave out that ranking, and the starts that weren't kept. Molecules' shapes and spins were searched with the learned potential OrbMol-v2. DFT relaxed the lowest one or few of each, and its own lowest is given. A lower form may exist.", "crystal": "The bulk crystal is ScF₃ in the space group Pm-3m, relaxed in r²SCAN+rVV10, with a 5×5×5 mesh of k-points."}, "known_errors": ["This sort of step hasn't been checked against measurements on surfaces.", "A search with twice the effort and another seed led DFT to a form of one of the changed surfaces over 0.1 eV lower in 11 of 46 repeated cases (by up to 1.33 eV). Those repeats were made without any deeper search. On halides, slabs with 1.5 to 2.1 times the atoms changed 12 cases' energies by 0.076 eV on average (2.1% of their mean size), and by at most 0.22. VASP, on the same structures and where it found the same total moments, changed 26 cases' energies by 0.035 eV on average (1.3% of their mean size), and by at most 0.18. A finer k-mesh changed 24 cases' energies by 0.007 eV on average (0.2% of their mean size), and by at most 0.08.", "With two or more ligands on the atom, one search alone can miss a far lower form. ", "Molecules and crystals passed our check of the changes between like cases, against measured or tabulated enthalpies, which include the vibrations that these energies lack. r²SCAN+rVV10's mean errors, with their shares of the enthalpies' mean size, were 0.17 eV (5%) for 19 sublimations of halides, 0.10 eV (9%) for 13 gaseous dimers and adducts, 0.31 eV (33%) for 9 gas reactions that each exchange two to four F for Cl (half of it from InF₃ alone) and 0.33 eV (35%) for 4 reactions that form gaseous acetylacetonates. In the first two groups its values mostly lie above the enthalpies. On r²SCAN+rVV10's structures the four shares were 4, 8, 50 and 52% in HSE06-D3(BJ); 11, 10, 39 and 46% in rev-vdW-DF2; 43, 42, 41 and 53% in RPBE; 4, 5, 35 and 24% in ωB97M-V.", "Energies are electronic ones, extrapolated to no smearing, with no zero-point, thermal or entropy terms and no spin–orbit coupling. They hold for this slab and coverage, and the slab's size wasn't varied for this case.", "These are differences between minima. No barrier was calculated, nor any decomposition of the ligands, and each gas is the one written molecule, though some would condense or form larger ones."], "doubts": ["Some of these results are doubtful; see the notes after them."], "values": [{"quantity": "energy to take up the last ligand", "definition": "[the surface with 1 py on its Sc atom] + pyridine → [the surface with 2 py on its Sc atom]", "eV": {"r²SCAN+rVV10": -0.45, "HSE06-D3(BJ)": -0.21, "rev-vdW-DF2": -0.23, "RPBE": 0.98, "ωB97M-V": -0.48}, "agreement": "The 4 methods with dispersion agree on the sign, and span 0.27 eV, or 60% of r²SCAN+rVV10's value. RPBE, without dispersion, has the opposite sign to r²SCAN+rVV10."}, {"quantity": "energy for the atom to leave with its ligands", "definition": "[the surface with 2 py on its Sc atom] → [the surface without its Sc atom and 3 F] + ScF₃(py)₂", "eV": {"r²SCAN+rVV10": 4.62, "HSE06-D3(BJ)": 4.93, "rev-vdW-DF2": 4.16, "RPBE": 2.66, "ωB97M-V": 4.73}, "agreement": "The 4 methods with dispersion agree on the sign, and span 0.77 eV, or 17% of r²SCAN+rVV10's value. RPBE, without dispersion, has the same sign as r²SCAN+rVV10."}, {"quantity": "energy for the atom to leave as its plain halide", "definition": "[the starting surface] → [the surface without its Sc atom and 3 F] + ScF₃", "eV": {"r²SCAN+rVV10": 5.04, "HSE06-D3(BJ)": 5.53, "rev-vdW-DF2": 4.78, "RPBE": 4.57, "ωB97M-V": 5.09}, "agreement": "The 4 methods with dispersion agree on the sign, and span 0.75 eV, or 15% of r²SCAN+rVV10's value. RPBE, without dispersion, has the same sign as r²SCAN+rVV10."}, {"quantity": "energy of the whole removal from this site", "definition": "[the starting surface] + 2 pyridine → [the surface without its Sc atom and 3 F] + ScF₃(py)₂", "eV": {"r²SCAN+rVV10": 2.32, "HSE06-D3(BJ)": 2.91, "rev-vdW-DF2": 2.28, "RPBE": 2.7, "ωB97M-V": 2.41}, "agreement": "The 4 methods with dispersion agree on the sign, and span 0.63 eV, or 27% of r²SCAN+rVV10's value. RPBE, without dispersion, has the same sign as r²SCAN+rVV10."}, {"quantity": "energy of the vacancy's healing", "definition": "[the surface without its Sc atom and 3 F] → [the surface without its Sc atom and 3 F, with its other metal atoms free to change sites]", "eV": {"r²SCAN+rVV10": -0.47, "HSE06-D3(BJ)": -0.46, "rev-vdW-DF2": -0.44, "ωB97M-V": -0.5}}, {"quantity": "energy of the whole removal from the bulk crystal", "definition": "[one Sc atom's share of the bulk crystal] + 2 pyridine → ScF₃(py)₂", "eV": {"r²SCAN+rVV10": 1.04, "HSE06-D3(BJ)": 1.08, "rev-vdW-DF2": 0.77, "RPBE": 0.61, "ωB97M-V": 1.1}, "agreement": "The 4 methods with dispersion agree on the sign, and span 0.33 eV, or 32% of r²SCAN+rVV10's value. RPBE, without dispersion, has the same sign as r²SCAN+rVV10."}], "notes": ["In the search for the surface with 2 py on its Sc atom, the learned potential met a form 1.25 eV below its own lowest, in which a ligand was no longer bonded to the reacting atom, and which DFT didn't calculate. That form was passed over, so the state may be metastable.", "The energies of leaving and removal are to the vacancy at the atom's own site. Adding the energy of healing gives them once its neighbours have moved. The healed form includes a wider rearrangement of the slab."], "states": {"about": "All of these are r²SCAN+rVV10's, unless a key names another method. An atom's number is its place in the cell, and a bonded neighbour is any atom within about 1.3 times the sum of the covalent radii. A slab's gap and edges are those of the whole thin slab at its k-points, surface states and underside included, so they aren't the material's own. Where a molecule has no bound empty level, its LUMO is a state of its box. The dipole is the whole cell's, and is positive where its positive end is on top. Numbers differ from state to state. Positions are those of the reacting atom, its ligands and their bonded neighbours, or of the atoms around a vacancy, with the vacuum along +z.", "each": [{"state": "the starting surface", "formula": "Sc₃₀F₉₀", "bonded_neighbours_Å": {"Sc23": "F70 1.92, F97 1.98, F98 1.99, F99 1.99, F92 1.99"}, "bonds_that_tie_it_to_the_surface_Å": {"Sc23": [1.92, 1.98, 1.99, 1.99, 1.99]}, "bader_charges_e": {"Sc23": 2.27}, "gap_eV": {"r²SCAN+rVV10": 5.96, "HSE06-D3(BJ)": 7.66}, "band_edges_from_the_vacuum_eV": {"r²SCAN+rVV10": {"highest_filled": -10.08, "lowest_empty": -4.12}, "HSE06-D3(BJ)": {"highest_filled": -11.18, "lowest_empty": -3.52}}, "dipole_e_Å": 0.01, "positions_Å": "Sc23 8.91 1.27 15.91; F70 8.82 1.41 13.99; F92 10.78 0.63 16.08; F97 9.55 3.12 16.28; F98 7.06 1.87 16.30; F99 8.31 -0.61 16.11"}, {"state": "the surface with 1 py on its Sc atom", "formula": "Sc₃₀C₅H₅NF₉₀", "other_starts_relaxed_by_dft_lie_higher_by_eV": [0.1], "bonded_neighbours_Å": {"Sc23": "F70 2.00, F98 2.01, F99 2.01, F97 2.01, F92 2.01, N121 2.25"}, "bonds_that_tie_it_to_the_surface_Å": {"Sc23": [2.0, 2.01, 2.01, 2.01, 2.01]}, "ligands'_bonds_to_metal_atoms_Å": ["py: N121–Sc23 2.25"], "rise_from_its_starting_place_Å": 0.08, "bader_charges_e": {"Sc23": 2.26, "N121": -1.37, "sum over the ligands": 0.13}, "gap_eV": {"r²SCAN+rVV10": 4.25, "HSE06-D3(BJ)": 5.29}, "dipole_e_Å": 0.94}, {"state": "the surface with 2 py on its Sc atom", "formula": "Sc₃₀C₁₀H₁₀N₂F₉₀", "other_starts_relaxed_by_dft_lie_higher_by_eV": [0.0, 0.0, 0.11], "bonded_neighbours_Å": {"Sc23": "F98 2.01, F92 2.03, F70 2.07, F99 2.08, F97 2.16, N132 2.38, N121 2.43"}, "bonds_that_tie_it_to_the_surface_Å": {"Sc23": [2.01, 2.03, 2.07, 2.08, 2.16]}, "ligands'_bonds_to_metal_atoms_Å": ["py: N121–Sc23 2.43", "py: N132–Sc23 2.38"], "rise_from_its_starting_place_Å": 0.29, "bader_charges_e": {"Sc23": 2.25, "N121": -1.33, "N132": -1.33, "sum over the ligands": 0.19}, "gap_eV": {"r²SCAN+rVV10": 4.44, "HSE06-D3(BJ)": 5.23}, "band_edges_from_the_vacuum_eV": {"r²SCAN+rVV10": {"highest_filled": -6.75, "lowest_empty": -2.31}, "HSE06-D3(BJ)": {"highest_filled": -7.16, "lowest_empty": -1.93}}, "dipole_e_Å": 1.68, "positions_Å": "Sc23 8.88 1.30 16.20; F70 8.85 1.28 14.13; F92 10.82 0.70 16.26; F97 9.44 3.31 15.63; F98 6.96 1.90 16.29; F99 8.34 -0.67 15.83; N121 9.37 2.69 18.13; C122 10.62 2.85 18.57; C123 10.93 3.62 19.68; C124 9.90 4.25 20.37; C125 8.60 4.08 19.92; C126 8.37 3.29 18.80; H127 11.39 2.33 18.02; H128 11.96 3.72 20.00; H129 10.11 4.87 21.23; H130 7.76 4.55 20.41; H131 7.37 3.14 18.43; N132 8.44 0.24 18.28; C133 9.46 -0.28 18.99; C134 9.28 -0.83 20.24; C135 8.02 -0.84 20.81; C136 6.96 -0.31 20.08; C137 7.22 0.22 18.82; H138 10.44 -0.24 18.54; H139 10.14 -1.24 20.76; H140 7.85 -1.27 21.79; H141 5.96 -0.29 20.47; H142 6.42 0.65 18.23"}, {"state": "pyridine", "formula": "C₅H₅N", "bader_charges_e": {"N1": -1.24}}, {"state": "the surface without its Sc atom and 3 F", "formula": "Sc₂₉F₈₇", "other_starts_relaxed_by_dft_lie_higher_by_eV": [0.4, 0.5, 0.62, 0.79], "bonded_neighbours_Å": {"Sc13": "F39 1.91, F69 2.00, F68 2.00, F70 2.00, F61 2.01", "Sc25": "F100 1.99, F109 2.03, F77 2.04, F90 2.04, F99 2.08, F101 2.21", "Sc23": "F97 2.00, F108 2.01, F95 2.02, F71 2.03, F92 2.11, F96 2.16", "Sc24": "F74 1.98, F98 2.00, F94 2.00, F108 2.13, F97 2.13, F99 2.14", "Sc28": "F86 2.00, F105 2.01, F106 2.03, F89 2.04, F109 2.11, F100 2.14", "F95": "Sc23 2.02, Sc22 2.11", "F90": "Sc25 2.04, Sc29 2.09"}, "gap_eV": {"r²SCAN+rVV10": 5.6, "HSE06-D3(BJ)": 7.32}, "dipole_e_Å": 0.18, "positions_Å": "Sc13 8.92 1.25 11.89; Sc23 7.74 -3.77 15.88; Sc24 6.18 -6.68 15.83; Sc25 3.96 2.60 15.89; Sc28 1.01 4.07 15.81; F90 2.55 1.25 15.30; F95 9.05 -5.18 15.27"}, {"state": "ScF₃(py)₂", "formula": "ScC₁₀H₁₀N₂F₃", "bonded_neighbours_Å": {"Sc1": "F2 1.87, F4 1.90, F3 1.90, N5 2.31, N16 2.31"}, "bader_charges_e": {"Sc1": 2.13, "F2": -0.75, "F3": -0.77, "F4": -0.77, "N5": -1.33, "N16": -1.34}, "homo_lumo_gap_eV": {"r²SCAN+rVV10": 4.95, "HSE06-D3(BJ)": 5.74}, "positions_Å": "Sc1 11.49 10.22 7.78; F2 11.48 10.93 6.05; F3 10.63 8.54 7.95; F4 12.38 11.32 9.07; N5 9.52 11.17 8.53; C6 8.36 10.53 8.36; C7 7.15 11.08 8.74; C8 7.14 12.34 9.33; C9 8.35 13.00 9.52; C10 9.52 12.37 9.11; H11 8.43 9.55 7.91; H12 6.23 10.53 8.58; H13 6.21 12.80 9.64; H14 8.39 13.97 9.98; H15 10.49 12.83 9.24; N16 13.47 9.04 7.63; C17 14.64 9.62 7.94; C18 15.85 8.97 7.81; C19 15.86 7.66 7.35; C20 14.65 7.05 7.05; C21 13.48 7.77 7.20; H22 14.57 10.64 8.31; H23 16.77 9.48 8.07; H24 16.79 7.12 7.24; H25 14.61 6.03 6.69; H26 12.50 7.35 6.99"}, {"state": "ScF₃", "formula": "ScF₃", "bonded_neighbours_Å": {"Sc1": "F3 1.84, F4 1.84, F2 1.84"}, "bader_charges_e": {"Sc1": 2.16, "F4": -0.72}}, {"state": "the surface without its Sc atom and 3 F, with its other metal atoms free to change sites", "formula": "Sc₂₉F₈₇", "other_starts_relaxed_by_dft_lie_higher_by_eV": [0.77, 0.79, 0.99, 1.0, 1.0, 1.1, 1.26], "bonded_neighbours_Å": {"Sc29": "F69 1.92, F96 1.96, F97 2.02, F91 2.02, F95 2.12", "F95": "Sc22 2.11, Sc29 2.12", "F69": "Sc29 1.92, Sc13 2.10", "F97": "Sc29 2.02, Sc23 2.17", "F96": "Sc29 1.96, Sc25 2.12", "F91": "Sc29 2.02, Sc26 2.12", "Sc26": "F81 1.95, F103 2.03, F104 2.04, F98 2.08, F109 2.09, F91 2.12", "Sc21": "F63 1.96, F105 2.04, F93 2.07, F107 2.10, F108 2.10, F92 2.10"}, "gap_eV": {"r²SCAN+rVV10": 5.53, "HSE06-D3(BJ)": 7.13}, "dipole_e_Å": 1.14}]}, "notes_on_the_results": {"doubts": ["In the surface without its Sc atom and 3 F, 3 atoms that lay over 6 Å from the site have moved by over 0.9 Å, so its energy includes a wider rearrangement, and may depend on the cell.", "Against the bulk crystal the vacancy costs 1.28 eV in r²SCAN+rVV10 but 1.83 in HSE06-D3(BJ), so its form may be peculiar to the former."]}, "run_times": ["r²SCAN+rVV10 relaxation in our DFT code, with the learned potential PET-MAD choosing the steps, 21 runs (116 to 142 atoms): 44 to 279 s each on 16 vCPUs (AMD EPYC, AMD EPYC 9755, Intel Xeon).", "r²SCAN+rVV10 single point in our DFT code, with a search for lower electronic states, 21 runs (116 to 142 atoms): 87 to 1,224 s each on 16 vCPUs (AMD EPYC, AMD EPYC 9755, Intel Xeon).", "search for low forms with the learned potential PET-MAD and D3(BJ), 5 runs (116 to 142 atoms): 1,313 to 2,832 s each on 16 vCPUs (Intel Xeon).", "search for low forms with the learned potential PET-MAD and D3(BJ), 3 runs (116 to 120 atoms): 1,536 to 3,007 s each on 32 vCPUs (AMD EPYC).", "rev-vdW-DF2 single point in our DFT code, with a search for lower electronic states, 5 runs (116 to 142 atoms): 55 to 358 s each on 16 vCPUs (AMD EPYC, AMD EPYC 9755, Intel Xeon).", "RPBE single point in our DFT code, with a search for lower electronic states, 5 runs (116 to 142 atoms): 38 to 274 s each on 16 vCPUs (AMD EPYC, AMD EPYC 9755, Intel Xeon).", "HSE06-D3(BJ) single point in our DFT code, with a search for lower electronic states, 5 runs (116 to 142 atoms): 18 to 24 s each on one H100.", "ωB97M-V single point in our DFT code, with a search for lower electronic states (120 atoms): 54 s on one H200.", "ωB97M-V single point in our DFT code, with a search for lower electronic states, 4 runs (116 to 142 atoms): 52 to 69 s each on one H100.", "search for a molecule's low forms with the learned potential OrbMol-v2, 3 runs (4 to 26 atoms): 13 to 101 s each on 8 vCPUs (AMD EPYC, Intel Xeon).", "r²SCAN+rVV10 relaxation of a molecule in our DFT code, with the learned potential OrbMol-v2 choosing the steps, 3 runs (4 to 26 atoms): 16 to 208 s each on 16 vCPUs (AMD EPYC).", "r²SCAN+rVV10 single point of a molecule in our DFT code, with a search for lower electronic states, 2 runs (4 to 11 atoms): 37 to 74 s each on 8 vCPUs (AMD EPYC).", "rev-vdW-DF2 single point of a molecule in our DFT code, with a search for lower electronic states, 2 runs (4 to 11 atoms): 20 to 30 s each on 8 vCPUs (AMD EPYC).", "RPBE single point of a molecule in our DFT code, with a search for lower electronic states, 2 runs (4 to 11 atoms): 9 to 16 s each on 8 vCPUs (AMD EPYC).", "HSE06-D3(BJ) single point of a molecule in our DFT code, with a search for lower electronic states, 2 runs (4 to 11 atoms): 24 to 37 s each on 8 vCPUs (AMD EPYC).", "ωB97M-V single point of a molecule in our DFT code, with a search for lower electronic states, 2 runs (4 to 11 atoms): 60 to 92 s each on 8 vCPUs (AMD EPYC).", "r²SCAN+rVV10 single point of a molecule in our DFT code, with a search for lower electronic states (26 atoms): 255 s on 16 vCPUs (Intel Xeon).", "rev-vdW-DF2 single point of a molecule in our DFT code, with a search for lower electronic states (26 atoms): 92 s on 16 vCPUs (Intel Xeon).", "RPBE single point of a molecule in our DFT code, with a search for lower electronic states (26 atoms): 56 s on 16 vCPUs (Intel Xeon).", "HSE06-D3(BJ) single point of a molecule in our DFT code, with a search for lower electronic states (26 atoms): 218 s on 16 vCPUs (Intel Xeon).", "a run of our DFT code that needed more memory (26 atoms): 266 s on 16 vCPUs (Intel Xeon).", "ωB97M-V single point of a molecule in our DFT code, with a search for lower electronic states (26 atoms): 29 s on one H100.", "r²SCAN+rVV10 single point of the bulk crystal in our DFT code, with a search for lower electronic states (4 atoms): 5 s on 16 vCPUs (AMD EPYC).", "rev-vdW-DF2 single point of the bulk crystal in our DFT code, with a search for lower electronic states (4 atoms): 4 s on 16 vCPUs (AMD EPYC).", "RPBE single point of the bulk crystal in our DFT code, with a search for lower electronic states (4 atoms): 5 s on 16 vCPUs (AMD EPYC).", "HSE06-D3(BJ) single point of the bulk crystal in our DFT code, with a search for lower electronic states (4 atoms): 13 s on one H200.", "ωB97M-V single point of the bulk crystal in our DFT code, with a search for lower electronic states (4 atoms): 16 s on one H200."]}